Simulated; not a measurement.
{"formula": "Sr2AgIn5", "space_group": "Cmcm", "property": "relaxed structure and formation energy", "method": {"name": "r²SCAN", "program": "dft", "known_error": "On alloys and other crystals with few anions or none in our tests, it missed measured formation enthalpies by 0.05 eV per atom and volumes by 1.5% on average. Its competing phases and elements may have used any of our builds. Put on one zero, their energies agreed within 0.13 meV per atom in nine of ten, but about one magnetic run in fifty ended in another state."}, "notes": ["A learned potential took the relaxation's first steps, and DFT finished it. No distortion of lower symmetry was looked for, except any that an order of spins or orbitals brings, so the crystal may be unstable against one.", "The hull is built from a list of measured and predicted phases of these elements, in the same method. Most of those were relaxed by a learned potential and then loosely by DFT, which in a few left the potential's cell as it was.", "In our tests the cohesive energies of 22 transition metals missed by 0.4 eV per atom on average, and a compound carries its elements' errors in proportion.", "The states at the Fermi level are averaged over about 0.1 eV.", "A label such as Sr1 counts that element's sites, in the structure's order.", "The formation energy is relative to fcc Sr (ferromagnetic in r²SCAN, unlike the real metal; the moments lower that metal by about 8 meV per Sr atom), fcc Ag and tetragonal In.", "Our list of phases has no other structure of this formula, so none was compared."], "values": {"formation_energy_eV_per_atom": -0.436, "energy_above_hull_meV_per_atom": 56, "cohesive_energy_eV_per_atom": 2.74, "band_gap_eV": 0.0, "states_at_fermi_level_per_eV_per_atom": 0.39, "unenhanced_sommerfeld_coefficient_mJ_per_K2_per_mol_of_atoms": 0.91, "density_g_per_cm3": 6.27, "volume_Å3_per_atom": 28.38, "magnetic_order": "none", "dimensions_of_bonding": 3, "is_polar": false, "nearest_neighbours_Å": {"Ag–In": 2.72, "In–In": 2.93, "Sr–In": 3.43}, "neighbours": {"Sr1": "10 In (4 at 3.58, 2 at 3.72 and 4 at 3.91 Å) and 4 Ag at 3.65 Å", "Sr2": "11 In at 3.43 to 3.88 Å and 2 Ag at 3.57 Å", "Ag": "3 In (1 at 2.72 and 2 at 2.76 Å) and 6 Sr (2 at 3.57 and 4 at 3.65 Å)", "In1": "1 Ag at 2.72 Å, 6 In (2 at 3.03 and 4 at 3.37 Å) and 5 Sr (1 at 3.88 and 4 at 3.91 Å) [distorted cuboctahedron]", "In2": "6 In at 2.93 to 3.37 Å and 4 Sr (2 at 3.49, 1 at 3.63 and 1 at 3.72 Å)", "In3": "1 Ag at 2.76 Å, 4 In (2 at 2.93, 1 at 3.03 and 1 at 3.14 Å) and 4 Sr (2 at 3.43 and 2 at 3.58 Å)"}, "lowest_mixture_of_other_formulas": [{"formula": "SrAgIn3", "space_group": "I4mm", "share_of_atoms": 0.625, "formation_energy_eV_per_atom": -0.415, "structure_is_by_analogy": true}, {"formula": "SrIn2", "space_group": "P6_3/mmc", "share_of_atoms": 0.375, "formation_energy_eV_per_atom": -0.621, "structure_is_from": "the Materials Project"}], "energy_above_that_mixture_meV_per_atom": 56}, "structure": {"cell": {"a": 4.794, "b": 18.484, "c": 10.25}, "sites": [["Sr", "4a", 0, 0, 0], ["Sr", "4c", 0, 0.197, 0.25], ["Ag", "4c", 0, 0.554, 0.25], ["In", "4c", 0, 0.4067, 0.25], ["In", "8f", 0, 0.1926, 0.6043], ["In", "8f", 0, 0.3575, 0.5325]], "relaxed_in": "r²SCAN", "before_relaxation": {"source": "a calculated one from the Alexandria database", "space_group": "Cmcm", "cell": {"a": 4.791, "b": 18.627, "c": 10.421}, "sites": [["Sr", "4a", 0, 0, 0], ["Sr", "4c", 0, 0.1954, 0.25], ["Ag", "4c", 0, 0.5516, 0.25], ["In", "4c", 0, 0.4035, 0.25], ["In", "8f", 0, 0.1947, 0.6038], ["In", "8f", 0, 0.3592, 0.5339]]}}, "notes_on_the_results": {"notes": ["No moments survive from a start with parallel spins."]}, "run_times": {"relaxation_and_ground_state": ["The learned potential PET-MAD, first guess at the structure, which DFT may not use (16 atoms): 13 s on 4 vCPUs (AMD EPYC).", "r²SCAN single point, 2 runs (16 atoms): 35 s (80 k-points, light settings) and 46 s (24 k-points, spin-polarised) on 4 vCPUs (Intel Xeon).", "r²SCAN single point, 2 runs (16 atoms): 34 s (80 k-points, spin-polarised, light settings) and 36 s (270 k-points) on 16 vCPUs (Intel Xeon).", "r²SCAN relaxation (16 atoms, 80 k-points, 5 steps): 46 s on 16 vCPUs (Intel Xeon).", "r²SCAN single point with band energies (16 atoms, 120 k-points, bands at 118 k-points): 25 s on 16 vCPUs (Intel Xeon).", "Together these used 44 vCPU-minutes."]}}